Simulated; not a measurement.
{"material": "amorphous SiO₂/largely crystalline HfO₂ with an oxide layer of 50% Sc and 50% Ta, at 10.9×10¹⁴ cations/cm²", "family": "thinner and thicker dipole layers between amorphous silica and largely crystalline hafnia", "design": {"dopant": "Ta", "codopant": "Sc", "share": 50, "cations": 12}, "added_cations_1e14_per_cm2": {"Sc": 5.44, "Ta": 5.44}, "method": "Learned potentials made this structure. NEP89 quenched the two films, and PET-MAD relaxed them, and then, with every mass set to 25 u, melted the middle of the stack at 5000 K, held it at 3200 K for 4.5 ps, cooled it to 1400 K in 9 ps and then to 100 K, and relaxed it. r²SCAN at 500 eV (PAW, Γ point, dipole correction) then relaxed it for up to 12 steps, towards 0.12 eV/Å. Atoms tagged 0 stayed where the potentials put them, and those tagged 2 moved as one body. The undoped stacks' and crystalline oxides' values were calculated beforehand in the DFT code, with the same PAW files. A threshold shift is the vacuum step of a blank, which is the same stack with a layer of HfO₂, less this stack's. The blank's layer has as many cations as this one. What HSE06 adds to the blank is taken from a blank with eight. No cell was tested for whether bonds still join the silica to the hafnia.", "check_against_measurements": "At this dose the method failed its check. With La, Al and Y, mean shifts from the blank were 0.37 V off, where predicting no shift gives 0.29, though the three came out in the measured order. From the stack with no layer, which wasn't the check's zero, they were 0.20 V off. The measured values were interpolated or scaled from other doses, and the other elements and quantities are unchecked at this one. Measured with Sc alone, in other stacks: −0.05 V for a whole film of its oxide, with fixed charge taken out (Adachi et al., ECS Transactions 11(4), 157, 2007). Measured with Ta alone, in other stacks: about +0.1 V from a cap of unknown dose (Sato et al., VLSI Symposium 2008).", "limits": "There is no silicon channel, gate metal or fixed charge, and the layer was put at the interface by hand. The potentials have no explicit long-range electrostatics. PET-MAD's energies favour large dipoles more than r²SCAN's do, so it probably exaggerates differences between layers. The slab's free faces can set its gap. The melt's height is fixed by an assumed volume for each oxide, which the added thickness mostly repeats.", "note": "This is one small glass. Its step scatters from glass to glass by 0.6 to 1.2 V, depending on the layer, so only the mean of many is a prediction. A state's shares are as the DFT code divides it among the atoms, and another division would give other shares.", "zero_of_the_shifts": "The blank only adds HfO₂ to HfO₂, which should shift nothing, yet its vacuum step lies 0.41 ± 0.05 V from that of the stack with no layer, for an unknown cause. So the zero of these shifts is unsure by about that much, and those from the blank were mostly more negative than the measured ones. This layer's mean shift is negative from the blank and positive from the stack with no layer, so the calculation doesn't show which way it moves a threshold.", "threshold_shift_of_all_cells_V": {"mean": -0.111, "standard_error": 0.075, "cells": 128, "mean_from_the_stack_with_no_layer": 0.299}, "r2SCAN": {"vacuum_step_hafnia_less_silica_eV": -3.321, "slab_gap_eV": 2.712, "highest_filled_state_shares": {"O": 0.95, "Si": 0.05, "Hf": 0.0, "Sc": 0.0, "Ta": 0.0}, "lowest_empty_state_shares": {"O": 0.39, "Si": 0.0, "Hf": 0.51, "Sc": 0.0, "Ta": 0.1}, "threshold_shift_V": 1.853, "largest_force_left_eV_per_angstrom": 0.108, "dopants": {"Sc": {"effective_coordination_number": 4.78, "oxygen_bond_angstrom": 2.074, "share_of_its_oxygens_on_Si": 0.41, "share_of_its_oxygens_on_Hf": 0.32}, "Ta": {"effective_coordination_number": 4.87, "oxygen_bond_angstrom": 1.925, "share_of_its_oxygens_on_Si": 0.19, "share_of_its_oxygens_on_Hf": 0.52}}, "Si_O_Si_bridges": 43, "oxygens_on_one_Si": 11, "O_O_bonds": 0}, "structure_from_the_learned_potentials": {"cell_angstrom": [10.5, 10.5, 31.0], "elements": "O O Si O O O O O O O Si O O O Si Si O O Si Si O O Si Si O O Si O Si Si O Si Si Si Si Si O Si Si O Si O Si O O O O O Si O O O O O O Si O O O O O O O Si O O Si O O O O O O Hf Hf Hf O O O Hf O O O O O Hf O O O Hf Hf Hf O O O Hf O O O O O Hf O O O O O O O Hf O O O O Hf O Hf O O Hf Hf O O O Hf O O O O O Hf O Hf Hf Hf Hf O Hf O O O Hf O Hf Sc O Sc Ta O O O O O O O Ta O O Ta Sc O O O O O O Sc Sc O Ta Ta Ta O O O O O O O Sc", "tags": "101000101101001011110110100000111000111111111010111100001000001000010111221122212111221111121222212112122121221211111212211122222221111211122221111111111111111111111111111111111111", "positions_angstrom": [[8.445, 8.49, 10.277], [10.096, 2.97, 6.302], [0.07, 0.027, 11.298], [10.276, 7.886, 8.425], [8.275, 9.634, 7.782], [0.673, 5.413, 7.543], [8.164, 4.94, 10.609], [6.567, 9.819, 5.637], [1.133, 6.305, 9.997], [9.199, 0.589, 10.682], [7.968, 6.648, 6.651], [6.57, 5.409, 13.608], [10.433, 0.871, 7.846], [6.603, 4.826, 8.643], [7.538, 6.648, 13.847], [10.237, 1.318, 6.292], [3.7, 2.328, 11.363], [8.562, 1.899, 12.836], [7.786, 1.152, 11.553], [2.225, 5.489, 10.887], [8.426, 7.992, 5.795], [1.77, 4.991, 12.351], [5.19, 2.775, 11.904], [3.906, 7.888, 8.201], [3.492, 6.428, 11.2], [9.047, 0.356, 5.667], [1.273, 0.52, 8.677], [5.052, 3.951, 6.821], [8.095, 9.594, 6.169], [8.754, 8.41, 8.733], [5.646, 4.082, 11.078], [4.705, 7.451, 10.958], [3.12, 2.725, 9.894], [2.573, 0.771, 6.137], [4.541, 2.48, 7.272], [5.128, 10.182, 6.302], [0.622, 1.194, 12.34], [6.618, 10.045, 16.524], [8.581, 8.817, 11.849], [8.274, 7.434, 12.674], [6.596, 5.121, 10.255], [4.936, 8.329, 12.274], [10.053, 2.457, 12.576], [2.687, 4.269, 9.918], [8.176, 9.97, 16.08], [2.347, 10.496, 7.573], [7.565, 10.033, 12.173], [4.578, 6.407, 8.052], [8.907, 3.54, 10.168], [10.129, 3.34, 11.221], [6.049, 6.602, 10.599], [7.77, 2.403, 10.34], [7.896, 7.128, 8.22], [5.435, 1.147, 6.984], [3.135, 2.264, 6.476], [9.962, 4.317, 7.264], [6.696, 7.763, 14.747], [4.354, 2.448, 8.878], [2.32, 7.533, 7.962], [6.473, 6.124, 6.294], [8.878, 5.3, 6.541], [1.109, 0.936, 5.456], [4.252, 8.395, 9.697], [0.96, 6.769, 8.437], [9.624, 3.639, 8.711], [4.681, 8.892, 7.187], [5.628, 5.337, 7.444], [1.864, 1.88, 9.352], [3.78, 10.468, 5.378], [10.163, 9.182, 12.13], [10.389, 3.402, 13.861], [1.01, 10.118, 10.009], [5.814, 5.712, 23.612], [7.068, 2.21, 25.193], [8.54, 4.054, 19.715], [5.885, 2.268, 21.454], [8.537, 5.714, 23.798], [5.814, 2.21, 23.611], [5.776, 0.461, 25.568], [3.498, 7.501, 20.22], [5.775, 7.466, 25.567], [9.189, 0.545, 18.247], [0.176, 10.378, 15.025], [9.942, 4.043, 21.957], [0.522, 3.962, 25.559], [9.653, 7.462, 24.086], [3.763, 1.55, 16.703], [9.896, 7.424, 21.886], [4.62, 0.511, 22.008], [0.637, 2.325, 21.485], [8.822, 0.273, 20.153], [7.07, 9.208, 25.193], [7.54, 8.92, 20.356], [3.289, 2.213, 23.807], [5.817, 9.207, 23.61], [9.651, 3.962, 24.085], [0.522, 0.461, 25.56], [4.615, 9.399, 20.092], [8.538, 9.211, 23.799], [2.179, 1.982, 20.01], [6.892, 3.137, 18.85], [4.401, 7.465, 24.097], [1.896, 3.996, 21.544], [8.218, 7.46, 25.616], [2.963, 3.962, 25.619], [5.037, 7.485, 21.83], [5.775, 3.964, 25.568], [8.636, 7.226, 17.939], [8.216, 3.962, 25.612], [1.813, 9.211, 25.193], [9.965, 0.418, 21.878], [0.521, 7.462, 25.56], [1.999, 0.433, 21.94], [3.366, 10.39, 14.248], [5.922, 5.492, 21.486], [6.208, 5.664, 16.683], [2.459, 3.185, 16.77], [0.564, 5.706, 23.603], [7.165, 3.784, 21.384], [1.815, 5.71, 25.192], [7.07, 5.712, 25.193], [2.046, 7.502, 21.754], [2.222, 9.399, 19.948], [4.618, 3.869, 21.916], [9.652, 0.463, 24.087], [3.286, 9.214, 23.807], [2.962, 0.462, 25.622], [3.287, 5.714, 23.806], [0.561, 2.21, 23.605], [8.218, 0.46, 25.614], [4.402, 0.463, 24.098], [2.048, 5.965, 19.811], [8.842, 7.442, 19.918], [0.847, 9.162, 21.524], [5.981, 9.396, 21.489], [4.403, 3.964, 24.096], [3.722, 7.573, 15.163], [3.067, 4.143, 19.858], [7.14, 0.694, 21.276], [0.563, 9.207, 23.605], [8.534, 2.211, 23.799], [1.815, 2.211, 25.191], [2.961, 7.462, 25.62], [0.771, 5.736, 21.505], [1.79, 4.178, 14.066], [3.756, 7.504, 18.238], [0.435, 5.429, 17.943], [1.906, 0.459, 15.362], [1.596, 3.916, 18.458], [2.332, 9.673, 16.737], [6.146, 1.482, 11.909], [7.45, 6.006, 20.289], [8.736, 2.274, 15.904], [6.255, 8.574, 17.138], [10.065, 9.133, 19.948], [2.779, 7.865, 16.731], [10.001, 5.668, 19.863], [1.19, 6.982, 16.949], [9.572, 0.772, 16.44], [4.864, 8.846, 14.083], [4.719, 1.771, 19.823], [5.753, 10.415, 15.208], [4.514, 5.654, 20.101], [6.305, 0.62, 17.702], [0.941, 1.568, 16.767], [4.927, 3.12, 13.509], [4.598, 1.559, 14.78], [5.327, 4.615, 14.975], [4.077, 3.667, 18.106], [5.526, 2.378, 17.808], [3.243, 0.449, 20.493], [7.303, 7.075, 16.57], [2.369, 2.255, 14.713], [3.369, 4.503, 15.471], [9.545, 2.304, 20.143], [5.874, 2.916, 16.037], [9.164, 4.408, 17.765], [0.793, 4.432, 16.018], [8.532, 6.158, 15.15], [9.381, 4.134, 15.622]]}, "structure_after_r2SCAN": {"cell_angstrom": [10.5, 10.5, 31.0], "elements": "O O Si O O O O O O O Si O O O Si Si O O Si Si O O Si Si O O Si O Si Si O Si Si Si Si Si O Si Si O Si O Si O O O O O Si O O O O O O Si O O O O O O O Si O O Si O O O O O O Hf Hf Hf O O O Hf O O O O O Hf O O O Hf Hf Hf O O O Hf O O O O O Hf O O O O O O O Hf O O O O Hf O Hf O O Hf Hf O O O Hf O O O O O Hf O Hf Hf Hf Hf O Hf O O O Hf O Hf Sc O Sc Ta O O O O O O O Ta O O Ta Sc O O O O O O Sc Sc O Ta Ta Ta O O O O O O O Sc", "tags": "101000101101001011110110100000111000111111111010111100001000001000010111221122212111221111121222212112122121221211111212211122222221111211122221111111111111111111111111111111111111", "positions_angstrom": [[8.449, 8.632, 10.259], [10.096, 2.97, 6.302], [0.158, 0.074, 11.293], [10.276, 7.886, 8.425], [8.275, 9.634, 7.782], [0.673, 5.413, 7.543], [8.228, 4.993, 10.578], [6.567, 9.819, 5.637], [1.177, 6.324, 10.001], [9.243, 0.648, 10.787], [7.968, 6.648, 6.651], [6.867, 5.486, 13.581], [10.433, 0.871, 7.846], [6.603, 4.826, 8.643], [7.903, 6.672, 13.767], [10.237, 1.318, 6.292], [3.826, 2.378, 11.38], [8.761, 1.946, 12.949], [7.885, 1.236, 11.711], [2.301, 5.527, 10.86], [8.426, 7.992, 5.795], [1.883, 5.075, 12.348], [5.254, 2.95, 11.95], [3.906, 7.888, 8.201], [3.604, 6.431, 11.144], [9.047, 0.356, 5.667], [1.273, 0.52, 8.677], [5.052, 3.951, 6.821], [8.095, 9.594, 6.169], [8.754, 8.41, 8.733], [5.722, 4.178, 11.058], [4.78, 7.491, 10.898], [3.154, 2.717, 9.916], [2.573, 0.771, 6.137], [4.541, 2.48, 7.272], [5.128, 10.182, 6.302], [0.787, 1.249, 12.263], [7.248, 10.18, 16.362], [8.672, 8.904, 11.82], [8.488, 7.439, 12.516], [6.667, 5.203, 10.218], [5.081, 8.372, 12.197], [10.241, 2.499, 12.556], [2.711, 4.258, 9.938], [8.806, 9.969, 15.936], [2.347, 10.496, 7.573], [7.607, 10.082, 12.27], [4.578, 6.407, 8.052], [8.941, 3.572, 10.185], [10.181, 3.4, 11.222], [6.145, 6.688, 10.54], [7.789, 2.449, 10.5], [7.896, 7.128, 8.22], [5.435, 1.147, 6.984], [3.135, 2.264, 6.476], [9.962, 4.317, 7.264], [7.189, 7.873, 14.667], [4.354, 2.448, 8.878], [2.32, 7.533, 7.962], [6.473, 6.124, 6.294], [8.878, 5.3, 6.541], [1.109, 0.936, 5.456], [4.265, 8.439, 9.678], [0.96, 6.769, 8.437], [9.624, 3.639, 8.711], [4.681, 8.892, 7.187], [5.628, 5.337, 7.444], [1.891, 1.845, 9.422], [3.78, 10.468, 5.378], [10.236, 9.263, 12.161], [10.708, 3.415, 13.812], [0.997, 10.088, 9.981], [6.381, 5.878, 23.397], [7.636, 2.376, 24.978], [9.073, 4.197, 19.654], [6.457, 2.462, 21.075], [9.104, 5.88, 23.584], [6.382, 2.376, 23.396], [6.344, 0.627, 25.353], [4.065, 7.667, 20.046], [6.342, 7.633, 25.353], [9.745, 0.584, 18.118], [0.864, 10.424, 14.944], [10.477, 4.207, 21.732], [1.089, 4.128, 25.345], [10.221, 7.628, 23.872], [4.353, 1.674, 16.564], [10.458, 7.573, 21.696], [5.16, 0.706, 21.776], [1.205, 2.469, 21.263], [9.367, 0.392, 20.006], [7.638, 9.375, 24.978], [8.112, 9.055, 20.219], [3.857, 2.379, 23.593], [6.385, 9.373, 23.395], [10.219, 4.128, 23.87], [1.09, 0.628, 25.346], [5.178, 9.538, 19.89], [9.106, 9.377, 23.585], [2.721, 2.142, 19.805], [7.261, 3.186, 19.006], [4.968, 7.631, 23.883], [2.43, 4.152, 21.367], [8.786, 7.626, 25.402], [3.531, 4.128, 25.405], [5.587, 7.653, 21.656], [6.343, 4.13, 25.354], [9.259, 7.317, 17.75], [8.784, 4.128, 25.397], [2.381, 9.377, 24.978], [10.524, 0.558, 21.702], [1.089, 7.628, 25.346], [2.544, 0.597, 21.731], [3.989, 10.56, 14.146], [6.475, 5.656, 21.292], [6.631, 5.87, 16.653], [2.896, 3.28, 16.719], [1.132, 5.872, 23.389], [7.733, 3.987, 21.343], [2.382, 5.876, 24.977], [7.638, 5.878, 24.978], [2.617, 7.683, 21.618], [2.78, 9.52, 19.751], [5.155, 3.996, 21.647], [10.22, 0.629, 23.872], [3.854, 9.381, 23.593], [3.53, 0.629, 25.408], [3.855, 5.88, 23.591], [1.129, 2.376, 23.391], [8.786, 0.627, 25.4], [4.97, 0.629, 23.884], [2.62, 6.174, 19.701], [9.411, 7.583, 19.719], [1.419, 9.31, 21.324], [6.528, 9.574, 21.282], [4.971, 4.13, 23.881], [4.425, 7.583, 15.024], [3.596, 4.371, 19.696], [7.669, 0.853, 21.084], [1.131, 9.373, 23.391], [9.102, 2.377, 23.584], [2.383, 2.378, 24.977], [3.529, 7.628, 25.406], [1.326, 5.907, 21.305], [2.126, 4.21, 14.007], [4.324, 7.563, 18.073], [0.798, 5.56, 17.666], [2.569, 0.538, 15.334], [2.062, 4.165, 18.344], [3.036, 9.68, 16.635], [6.253, 1.682, 12.306], [8.009, 6.171, 20.132], [9.251, 2.239, 15.859], [6.836, 8.751, 17.051], [10.633, 9.262, 19.772], [3.384, 7.858, 16.535], [10.552, 5.81, 19.674], [1.752, 7.039, 16.717], [10.187, 0.782, 16.328], [5.45, 9.002, 13.91], [5.23, 1.779, 19.522], [6.388, 10.568, 15.059], [5.087, 5.829, 19.907], [6.962, 0.828, 17.484], [1.53, 1.559, 16.787], [4.956, 3.461, 13.501], [5.254, 1.714, 14.56], [5.572, 4.914, 14.973], [4.562, 3.779, 17.989], [6.016, 2.491, 17.636], [3.786, 0.588, 20.268], [7.805, 7.207, 16.469], [2.788, 2.362, 14.703], [3.634, 4.722, 15.51], [10.091, 2.421, 19.978], [6.367, 3.167, 15.906], [9.502, 4.484, 17.676], [1.103, 4.423, 15.937], [8.932, 6.178, 15.021], [9.696, 4.124, 15.512]]}, "run_times": ["melt and quench of 2 cells with the learned potential PET-MAD, 64 runs (180 atoms): 2,666 to 7,675 s each on 4 vCPUs (AMD EPYC, Intel Xeon).", "r²SCAN relaxation, 128 runs (180 atoms): 144 to 955 s each on 16 vCPUs (AMD EPYC, Intel Xeon).", "HSE06 single point, 4 runs (180 atoms): 532 to 933 s each on 16 vCPUs (AMD EPYC)."]}